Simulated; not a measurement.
{"formula": "ZrNbW6", "space_group": "P4/mmm", "property": "orbital make-up of the electronic states", "method": {"name": "r²SCAN, with Löwdin's projections of the states", "program": "our DFT code", "known_error": "In our tests on 61 crystals, our DFT code and VASP agreed within 0.05 eV on a centre and 1 point on a share nine times in ten, but another choice of orbitals often changes a share by 10 to 60% of itself, and typically moves a centre by 0.1 eV, or by 0.3 for an early metal's d and 0.7 for a metal's p."}, "notes": ["Our DFT code projects the states on free atoms' orbitals, made orthogonal by Löwdin's method, and our own script averages over energy, so counts and shares are approximate.", "A shell's centre is the mean energy of the middle 80% of its filled states, over all its element's atoms, and its marks are the means around their 10% and 90% points. Its count includes its share of the bonds, so a formally empty shell has one too.", "Energies are from the Fermi level, and states are counted down to −17 eV. A shell may have gaps between its marks, so its centre is a mean and needn't be a level. Weight in a distant band can pull a mark far out, and the centre too.", "Densities of states are of both spins, and are converged to about 5%, except beside narrow peaks and in dips. Those at the Fermi level are averaged over about 0.1 eV, so beside a steep edge they take in its tail.", "The rest of the states lies in shells that aren't named, such as most elements' outer s, or in no orbital, as between the atoms. Most metals' empty p shells aren't projected on, so their neighbours' counts and shares take in part of that weight.", "These states are calculated without spin–orbit coupling, which would split W 5d."], "structure": {"cell": {"a": 4.546, "c": 6.433}, "sites": [["Zr", "1a", 0, 0, 0], ["Nb", "1d", 0.5, 0.5, 0.5], ["W", "1b", 0, 0, 0.5], ["W", "1c", 0.5, 0.5, 0], ["W", "4i", 0, 0.5, 0.254]], "relaxed_in": "r²SCAN", "starting_structure": "a calculated one from the Open Quantum Materials Database"}, "values": {"filled_shells": {"Zr 4d": {"electrons_per_atom": 3.3, "centre_eV": -2.2, "lower_mark_eV": -4.7, "upper_mark_eV": -0.5}, "Nb 4d": {"electrons_per_atom": 4.3, "centre_eV": -2.37, "lower_mark_eV": -4.7, "upper_mark_eV": -0.6}, "W 5d": {"electrons_per_atom": 4.9, "centre_eV": -2.34, "lower_mark_eV": -4.3, "upper_mark_eV": -0.7}}, "states_at_the_fermi_level_per_eV_per_atom": 0.49, "mean_states_per_eV_per_atom_in_ranges_from_the_fermi_level": {"−1.5 to 0 eV": 1.12, "−0.3 to 0 eV": 0.64, "0 to 0.3 eV": 0.47, "0 to 1.5 eV": 0.42}, "shares_at_the_fermi_level_percent": {"W 5d": 61, "Zr 4d": 10, "Nb 4d": 9, "the rest": 20}, "states_at_the_fermi_level_per_eV_per_atom_of_its_element": {"Zr 4d": 0.39, "Nb 4d": 0.33, "W 5d": 0.4}}, "ground_state": {"method": "r²SCAN", "program": "our DFT code", "energy_above_hull_meV_per_atom": 106, "magnetic_order": "none"}, "notes_on_the_results": {"notes": ["Within 1.5 eV of the Fermi level the density of states, per eV and atom and averaged over about 0.1 eV, is highest (1.43) at −1.20 eV. It stays above half of that from −2.73 to −0.23 eV, which reaches beyond those 1.5 eV. Within 1.5 eV of the Fermi level it is lowest (0.28) at +0.45 eV."]}, "run_times": {"this_property": ["Our DFT code, r²SCAN single point with density of states (8 atoms, 384 k-points, 2,250-point k-mesh for the density of states): 16 s on 16 vCPUs (AMD EPYC)."]}}